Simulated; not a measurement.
{"formula": "Ru2MnGa", "space_group": "Fm-3m", "property": "relaxed structure and ground state", "method": {"name": "optB86b-vdW", "program": "VASP 6.6.1", "in_general": "The crystal is relaxed with density functional theory in VASP, a plane-wave PAW code, using optB86b-vdW, a nonlocal van der Waals functional, with spin. DFT starts from a learned potential's guess (PET-MAD or PET-OMat) where that lies near the starting structure, and from the starting structure too where the guess goes far. A few collinear magnetic orders are tried wherever a moment survives, and the relaxation keeps the starting symmetry unless such an order lowers it. All this is at 0 K, for perfectly ordered crystals, without zero-point energy, spin–orbit coupling or a Hubbard U. VASP gives the energies, forces and stresses, and our own optimiser moves the atoms and the cell, with the stress corrected for the finite cutoff.", "caveats": ["This functional's exchange is a GGA's, which makes a magnetic insulator's gap far too narrow, or closes it. In our test rev-vdW-DF2 gave NiCl₂ 1.0 eV, where HSE06 gave 4.2."]}, "notes": ["This functional's exchange is a GGA's, which makes a magnetic insulator's gap far too narrow, or closes it. In our test rev-vdW-DF2 gave NiCl₂ 1.0 eV, where HSE06 gave 4.2."], "values": {"volume_Å3_per_atom": 13.17, "density_g_per_cm3": 10.3, "formation_energy_eV_per_atom": -0.236, "band_gap_eV": 0.0, "magnetic_order": "antiferromagnetic", "net_spin_moment_μB_per_formula_unit": 0.0, "largest_atomic_spin_moment_μB": 2.55}, "structure": {"cell": {"a": 5.951}, "sites": [["Ru", "8c", 0.25, 0.25, 0.25], ["Mn", "4a", 0, 0, 0], ["Ga", "4b", 0.5, 0.5, 0.5]], "relaxed_in": "optB86b-vdW", "starting_structure": "a calculated one from the Materials Cloud three-dimensional crystals database, as copied in the data set Massive Atomic Diversity", "before_relaxation": {"space_group": "Fm-3m", "cell": {"a": 5.913}, "sites": [["Ru", "8c", 0.25, 0.25, 0.25], ["Mn", "4a", 0, 0, 0], ["Ga", "4b", 0.5, 0.5, 0.5]]}}, "notes_on_the_results": {"notes": ["Relaxed Ru₂MnGa: space group Fm-3m, 4 atoms in the primitive cell, 13.17 Å³ per atom, 10.30 g/cm³", "Neighbours: Ru has 4 Ga at 2.58 Å, 4 Mn at 2.58 Å and 6 Ru at 2.98 Å. Mn has 8 Ru at 2.58 Å and 6 Ga at 2.98 Å. Ga has 8 Ru at 2.58 Å and 6 Mn at 2.98 Å.", "Formation energy: −0.236 eV per atom, from hcp Ru (space group P6_3/mmc), antiferromagnetic γ-Mn (space group I4/mmm, not its usual form) and α-Ga (space group Cmce).", "Magnetism: antiferromagnetic, with no net moment. Spins are opposed in half of the Mn–Mn pairs at 4.21 Å and in all at 5.95 Å. The spins form alternating (111) layers, 3.4 Å apart. The moments within atomic spheres, whose radii are about 0.4 of each atom's shortest bond and so grow with it, are Ru ±0.03, Mn ±2.55 μB.", "This is the lowest state found from eight collinear starts. On the structure relaxed from parallel spins, rougher runs with fewer k-points give the states these energies in meV per Mn, by the share of Mn–Mn pairs that are opposed: this order (half at 4.21 Å and all at 5.95 Å), −40; 2/3 at 4.21 Å and 1/3 at 5.95 Å, −25; 2/3 at 4.21 Å and none at 5.95 Å, −19.0; parallel, 0. With each relaxed and with the full k-points, this state lies 40 meV per Mn below parallel spins. The list leaves out the state without moments, which lies at +878.", "Band gap (optB86b-vdW): none, so it is a metal. The density of states at the Fermi level, averaged over about 0.1 eV, is 0.37 per eV per atom."]}, "run_times": {"this_calculation": ["VASP, optB86b-vdW single point, 13 runs: from 16 s (4 atoms, 432 k-points, light settings) to 3.4 min (8 atoms, 500 k-points, spin-polarised) on 16 vCPUs, summing to 14 min.", "VASP, optB86b-vdW single point (16 atoms, 128 k-points, spin-polarised, light settings): 2.8 min on 32 vCPUs (Intel Xeon).", "The learned potential PET-OMat, finite-difference Hessian to precondition DFT's relaxation, 3 runs: from 8 s (8 atoms) to 12 s (4 atoms) on 4 vCPUs (AMD EPYC), summing to 30 s.", "VASP, optB86b-vdW relaxation, 3 runs (spin-polarised): from 69 s (4 atoms, 7×7×7 k-mesh, 2 steps) to 10 min (8 atoms, 500 k-points, 3 steps) on 16 vCPUs, summing to 15 min.", "VASP, optB86b-vdW single point with band energies (8 atoms, 500 k-points, bands at 150 k-points, spin-polarised): 5.7 min on 16 vCPUs (Intel Xeon).", "Together these used 11 vCPU-hours."]}}